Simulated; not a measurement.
{"formula": "GeO", "space_group": "Pmn2_1", "property": "Seebeck coefficient against doping and temperature", "of": {"carriers": "holes"}, "method": {"name": "Boltzmann equation at a constant relaxation time, on HSE06's bands with spin–orbit coupling, as our own script fitted them to its levels and r²SCAN's", "program": "The DFT code and BoltzTraP2 26.3.1", "known_error": "In our only tests with gaps over 1 eV in r²SCAN, on three oxides and TiCoSb, whose gaps reach 2.2 eV, it fell short of all 14 measured coefficients, typically by a third."}, "notes": ["BoltzTraP2 interpolated the bands from 520 k-points that symmetry leaves distinct, and misses further points near the edges by about 1 meV.", "Each mass is that of one parabolic band with as many holes and the same conductivity or Seebeck coefficient.", "The values without an axis are for grains of all orientations side by side.", "While one sign of carrier conducts, the coefficient depends on how the relaxation time changes with energy, and not on its length. The second set of values has scattering in proportion to the density of states, which in doped crystals missed measurements by more, nearly always falling short, and sometimes had the wrong sign.", "The highest power factor is sought among the dopings of 10¹⁷ to 10²¹ per cm³ that give the coefficient the carriers' own sign, and leave the Fermi level within 0.5 eV of the gap.", "Doping only moves the Fermi level in the static crystal's bands, which is crude at 10²¹ per cm³. Phonon drag and polarons are left out, and whether the crystal can be so doped or so heated isn't calculated.", "The remaining notes are on the crystal's structure and ground state.", "The gap in r²SCAN+rVV10 is typically 20 to 30% too narrow, by our tests."], "caution": "Some of these results are doubtful; see the notes after them.", "structure": {"cell": {"a": 2.962, "b": 4.49, "c": 4.608}, "sites": [["Ge", "2a", 0, 0.2353, 0], ["O", "2a", 0, 0.988, 0.3402]], "relaxed_in": "r²SCAN+rVV10", "starting_structure": "a calculated one from the Alexandria database"}, "values": {"net_doping_per_cm3": [1e+18, 1e+19, 1e+20, 1e+21], "seebeck_coefficient_microvolt_per_K": {"300 K": [464, 270, 104, 28], "600 K": [557, 361, 176, 55], "900 K": [614, 416, 226, 79]}, "seebeck_coefficient_with_scattering_by_density_of_states_microvolt_per_K": {"300 K": [409, 220, 71, 17], "600 K": [503, 307, 129, 31], "900 K": [557, 360, 172, 46]}, "seebeck_coefficient_by_axis_microvolt_per_K": {"a": {"300 K": [464, 270, 104, 26], "600 K": [556, 359, 174, 52], "900 K": [611, 413, 223, 78]}, "b": {"300 K": [463, 269, 104, 28], "600 K": [556, 360, 175, 54], "900 K": [613, 415, 225, 78]}, "c": {"300 K": [464, 270, 105, 29], "600 K": [558, 362, 177, 56], "900 K": [616, 418, 228, 79]}}, "conductivity_over_relaxation_time_1e18_per_ohm_m_s": {"300 K": [0.063, 0.62, 6.1, 54], "600 K": [0.061, 0.61, 6.0, 53], "900 K": [0.059, 0.59, 5.8, 52]}, "conductivity_over_relaxation_time_by_axis_1e18_per_ohm_m_s": {"a": {"300 K": [0.033, 0.33, 3.3, 26], "600 K": [0.032, 0.32, 3.2, 26], "900 K": [0.031, 0.31, 3.0, 26]}, "b": {"300 K": [0.052, 0.52, 5.1, 43], "600 K": [0.05, 0.5, 4.9, 43], "900 K": [0.049, 0.48, 4.8, 42]}, "c": {"300 K": [0.1, 1.0, 10, 91], "600 K": [0.1, 1.0, 9.8, 90], "900 K": [0.097, 0.97, 9.6, 88]}}, "undoped_seebeck_coefficient_microvolt_per_K": {"900 K": -54}, "undoped_seebeck_coefficient_with_scattering_by_density_of_states_microvolt_per_K": {"900 K": 202}, "undoped_seebeck_coefficient_by_axis_microvolt_per_K": {"a": {"900 K": -506}, "b": {"900 K": -73}, "c": {"900 K": 285}}, "undoped_conductivity_over_relaxation_time_1e18_per_ohm_m_s": {"900 K": 0.00049}, "undoped_conductivity_over_relaxation_time_by_axis_1e18_per_ohm_m_s": {"a": {"900 K": 0.00044}, "b": {"900 K": 0.00041}, "c": {"900 K": 0.00061}}, "undoped_carriers_of_each_sign_per_cm3": {"900 K": 4000000000000000.0}, "fermi_level_below_the_valence_band_top_eV": {"300 K": [-0.07, -0.01, 0.09, 0.4], "600 K": [-0.2, -0.08, 0.07, 0.39], "900 K": [-0.35, -0.17, 0.03, 0.38]}, "conductivity_mass_in_electron_masses": {"300 K": [0.45, 0.45, 0.46, 0.53], "600 K": [0.46, 0.46, 0.47, 0.53], "900 K": [0.48, 0.48, 0.49, 0.54]}, "seebeck_mass_in_electron_masses": {"300 K": [0.79, 0.8, 0.82, 0.95], "600 K": [0.82, 0.82, 0.84, 0.93], "900 K": [0.85, 0.85, 0.86, 0.91]}, "highest_power_factor_over_relaxation_time_1e10_W_per_m_K2_s": {"300 K": 6.8, "600 K": 20, "900 K": 37}, "doping_at_that_power_factor_per_cm3": {"300 K": 7e+19, "600 K": 2e+20, "900 K": 4e+20}, "seebeck_coefficient_at_that_power_factor_microvolt_per_K": {"300 K": 129, "600 K": 119, "900 K": 129}, "gap_of_these_bands_eV": 1.6}, "ground_state": {"method": "r²SCAN+rVV10", "program": "dft", "energy_above_hull_meV_per_atom": 212, "magnetic_order": "none"}, "notes_on_the_results": {"notes": ["The bands are r²SCAN's, corrected by a fit to HSE06's own levels at 79 k-points. Near the edges the fit misses a point that is left out of it by about 1 meV, on average.", "The bands have a gap of 1.60 eV, against a gap of 1.25 eV in r²SCAN with spin–orbit coupling.", "Within 0.3 eV of their top, the valence bands have maxima at a point near k = (0.25, 0, 0) (2 valleys). Here k is in the reciprocal axes of the conventional cell. Valleys with a barrier of under 15 meV between them count as one.", "The undoped values hang on the gap, and the coefficient above all on the assumption that electrons and holes have the same relaxation time. At 900 K the two sets disagree even in its sign, so the bands alone don't settle it. At 900 K they hold only for a perfect crystal, since a real one's defects can outnumber so few carriers. At 900 K the coefficient can be tens of μV/K off, since the sums count no state over 18 kT from the Fermi level. At 300 and 600 K the gap is too wide for the sums to give them.", "The remaining notes are on the crystal's structure and ground state.", "Another structure of this formula, one built by analogy with a form of PbO, in space group Pca2_1, lies 42 meV per atom below the crystal."]}, "run_times": {"this_property": ["r²SCAN single point, 2 runs (4 atoms): 5 s (144 k-points) and 8 s (616 k-points) on 4 vCPUs (AMD EPYC).", "r²SCAN single point with band energies, 3 runs (4 atoms, 144 k-points): from 5 s (bands at 31 k-points) to 12 s (bands at 178 k-points) on 4 vCPUs (AMD EPYC), summing to 22 s.", "r²SCAN+SOC single point with band energies, 4 runs (4 atoms, 144 k-points): from 14 s (bands at 21 k-points) to 31 s (bands at 120 k-points) on 4 vCPUs (Intel Xeon), summing to 81 s.", "r²SCAN+SOC single point with band energies, 2 runs (4 atoms, 144 k-points): 5 s (bands at 221 k-points) and 18 s (bands at 216 k-points) on 16 vCPUs.", "Gaussian-process model of a hybrid's correction to the bands, 3 runs: 1 to 2 s each on 4 vCPUs (AMD EPYC), summing to 5 s.", "HSE06+SOC single point with band energies, 2 runs (4 atoms, 175 k-points, light settings): 20 s (bands at 24 k-points) and 52 s (bands at 19 k-points) on 16 vCPUs.", "BoltzTraP2, band interpolation and Boltzmann transport (4 atoms, 6 bands, 520 irreducible k-points): 10 s on 4 vCPUs (AMD EPYC).", "BoltzTraP2, band interpolation and search for valleys (4 atoms, 6 bands, 520 irreducible k-points): 8 s on 4 vCPUs (AMD EPYC).", "Together these used 35 vCPU-minutes."]}}